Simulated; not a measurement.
{"material": "amorphous SiO₂/largely crystalline HfO₂ with an oxide layer of 75% Ti and 25% Ho", "family": "dipole layers between amorphous silica and largely crystalline hafnia", "design": {"dopant": "Ho", "codopant": "Ti", "share": 75}, "added_cations_1e14_per_cm2": {"Ho": 1.81, "Ti": 5.44}, "method": "Learned potentials made this structure. NEP89 quenched the two films, and PET-MAD relaxed them, and then, with every mass set to 25 u, melted the middle of the stack at 5000 K, held it at 3200 K for 4.5 ps, cooled it to 1400 K in 9 ps and then to 100 K, and relaxed it. r²SCAN in our DFT code at 500 eV (PAW, Γ point, dipole correction) then relaxed it for up to 12 steps, towards 0.12 eV/Å. Atoms tagged 0 stayed where the potentials put them, and those tagged 2 moved as one body. The undoped stacks' and crystalline oxides' values were calculated beforehand in our DFT code, with the same PAW files. A threshold shift is the vacuum step of a blank, which is the same stack with a layer of HfO₂, less this stack's. The learned potential is poor for open 4f shells, so it melted Y in place of Ho, and only the DFT relaxation tells the two apart. There Ho is trivalent, with its 4f electrons held in the core, so their levels are left out of the gap.", "check_against_measurements": "This method missed its check: for six elements, differences between mean shifts were 0.32 V off, where 0.25 was allowed and predicting no change gives 0.44. That supports a large change's direction, and not its size. The other quantities are unchecked. No measured shift was compared for Ho. Measured with Ti alone, in other stacks: about +0.25 V for 1 nm of its oxide (Maeng et al., Applied Physics Letters 96, 082905, 2010).", "limits": "There is no silicon channel, gate metal or fixed charge, and the layer was put at the interface by hand. The potentials have no explicit long-range electrostatics. PET-MAD's energies favour large dipoles more than r²SCAN's do, so it probably exaggerates differences between layers. The slab's free faces can set its gap. The melt's height is fixed by an assumed volume for each oxide, which the added thickness mostly repeats.", "note": "This is one small glass. Its step scatters from glass to glass by 0.6 to 1.2 V, depending on the layer, so only the mean of many is a prediction. A state's shares are as our DFT code divides it among the atoms, and another division would give other shares.", "caution": "Some of these results are doubtful; see the notes after them.", "zero_of_the_shifts": "The blank only adds HfO₂ to HfO₂, which should shift nothing, yet its vacuum step lies 0.26 ± 0.05 V from that of the stack with no layer, for an unknown cause. So the zero of these shifts is unsure by about that much, and those from the blank were mostly more negative than the measured ones. This layer's mean shift is negative from the blank and positive from the stack with no layer, so the calculation doesn't show which way it moves a threshold.", "threshold_shift_of_all_cells_V": {"mean": -0.212, "standard_error": 0.063, "cells": 127, "mean_from_the_stack_with_no_layer": 0.057}, "r2SCAN": {"vacuum_step_hafnia_less_silica_eV": -2.873, "slab_gap_eV": 1.605, "highest_filled_state_shares": {"Si": 0.06, "O": 0.94, "Hf": 0.0, "Ti": 0.0, "Ho": 0.0}, "lowest_empty_state_shares": {"Si": 0.0, "O": 0.21, "Hf": 0.05, "Ti": 0.74, "Ho": 0.0}, "threshold_shift_V": 0.568, "largest_force_left_eV_per_angstrom": 1.816, "dopants": {"Ho": {"effective_coordination_number": 5.11, "oxygen_bond_angstrom": 2.247, "share_of_its_oxygens_on_Si": 0.22, "share_of_its_oxygens_on_Hf": 0.78}, "Ti": {"effective_coordination_number": 4.63, "oxygen_bond_angstrom": 1.882, "share_of_its_oxygens_on_Si": 0.35, "share_of_its_oxygens_on_Hf": 0.48}}, "Si_O_Si_bridges": 44, "oxygens_on_one_Si": 9, "O_O_bonds": 0}, "structure_from_the_learned_potentials": {"cell_angstrom": [10.5, 10.5, 29.0], "elements": "Si O Si Si Si O O Si O O Si O O O O O Si O Si O O O O Si O Si Si O O O O Si O O O Si Si Si O O O Si Si Si Si O Si O O O O O O Si O O Si O O O O O O O O O Si O O Si O O Hf Hf O O O O Hf O Hf O O O O O O O Hf O O O O Hf Hf O O O Hf Hf O O Hf Hf O O O Hf O O O O O O O Hf Hf O Hf O O O O O O O O Hf O Hf O Hf Hf O O Hf O Hf O Hf O Hf Hf O O Ti Ti Ho O Ti O Ti O O O O O Ti O Ti O O O O Ho O O", "tags": "00010100000110000111010101100011010000111011011010101100001101001110101121222121112211121121222212212221221122112221221111221112121121122122111111111111111111111111111", "positions_angstrom": [[4.517, 4.554, 6.186], [3.075, 4.313, 6.88], [4.161, 9.939, 6.204], [8.297, 8.442, 12.728], [8.043, 7.101, 6.269], [6.076, 1.318, 12.442], [4.951, 3.144, 5.53], [3.866, 0.668, 8.684], [1.1, 3.578, 8.546], [8.564, 9.489, 8.635], [5.426, 1.963, 6.547], [7.836, 0.631, 10.526], [4.206, 3.646, 10.585], [9.339, 2.092, 8.275], [1.422, 2.11, 6.439], [8.844, 5.83, 5.673], [1.598, 0.598, 7.02], [8.952, 8.864, 11.281], [6.521, 0.372, 13.684], [3.758, 8.855, 13.203], [9.036, 8.365, 6.331], [7.207, 9.561, 13.102], [6.899, 2.22, 7.112], [0.155, 8.625, 14.962], [2.257, 0.732, 8.498], [5.706, 4.249, 10.485], [8.971, 10.049, 10.132], [7.51, 6.721, 7.767], [4.508, 1.939, 7.901], [8.569, 0.456, 6.378], [1.871, 10.01, 11.677], [1.067, 0.826, 11.171], [5.689, 4.797, 7.293], [1.835, 7.279, 12.378], [2.621, 10.382, 5.984], [6.006, 6.187, 8.066], [9.541, 4.578, 6.388], [8.461, 1.982, 6.893], [1.963, 2.23, 10.92], [5.837, 5.634, 9.604], [10.469, 0.243, 10.099], [9.264, 9.726, 7.168], [7.099, 1.845, 11.283], [2.212, 8.856, 12.753], [1.624, 3.633, 6.994], [5.226, 0.058, 14.643], [9.74, 2.858, 12.028], [5.227, 0.574, 5.732], [4.3, 0.603, 10.202], [0.638, 4.596, 6.129], [8.808, 8.1, 18.198], [5.017, 7.252, 7.345], [2.502, 1.823, 14.17], [2.683, 3.679, 11.077], [9.304, 4.631, 8.022], [4.519, 5.859, 5.195], [5.155, 7.275, 5.718], [0.322, 10.137, 7.212], [9.435, 8.436, 13.916], [8.188, 2.6, 12.239], [6.736, 7.377, 5.334], [1.861, 8.058, 18.133], [4.384, 8.617, 5.297], [4.37, 9.854, 7.843], [1.403, 9.292, 14.123], [9.907, 3.469, 10.515], [2.703, 5.915, 12.085], [8.979, 3.137, 5.872], [5.786, 5.127, 14.672], [10.008, 3.449, 8.907], [6.599, 2.924, 10.169], [7.474, 7.05, 12.711], [3.632, 2.949, 22.284], [1.903, 6.636, 19.648], [8.875, 1.538, 21.799], [3.634, 1.577, 23.759], [1.884, 4.067, 21.982], [3.666, 0.201, 19.685], [0.133, 2.952, 22.28], [1.577, 4.714, 15.172], [5.382, 1.466, 19.653], [3.564, 2.664, 20.094], [5.38, 1.538, 21.798], [3.63, 6.836, 23.73], [0.48, 2.154, 15.608], [0.144, 7.919, 20.023], [7.196, 2.714, 20.018], [1.887, 9.324, 21.97], [5.435, 6.613, 19.559], [6.073, 5.701, 17.627], [7.132, 4.397, 23.803], [1.516, 5.367, 17.958], [3.629, 4.394, 23.805], [0.135, 8.207, 22.251], [5.38, 5.545, 23.368], [8.88, 4.064, 21.988], [10.478, 9.757, 16.147], [3.638, 9.633, 23.789], [8.885, 0.282, 23.376], [0.056, 9.278, 18.297], [5.38, 4.065, 21.992], [0.134, 4.397, 23.797], [7.135, 8.203, 22.255], [3.398, 3.8, 18.17], [0.131, 6.837, 23.722], [5.378, 6.792, 21.776], [0.62, 7.242, 15.662], [8.872, 6.61, 19.653], [5.389, 9.321, 21.973], [1.884, 6.796, 21.772], [0.068, 0.136, 19.829], [5.333, 3.034, 18.278], [7.129, 1.579, 23.76], [0.136, 9.634, 23.789], [0.134, 1.578, 23.75], [8.878, 1.349, 19.723], [3.636, 8.204, 22.252], [7.129, 6.837, 23.731], [7.302, 4.022, 18.295], [3.59, 7.93, 20.07], [0.176, 5.365, 20.084], [3.445, 7.171, 15.648], [8.876, 6.793, 21.773], [7.139, 9.634, 23.794], [7.292, 3.017, 16.563], [3.71, 5.448, 19.44], [8.723, 0.133, 17.969], [1.884, 5.545, 23.361], [9.071, 5.18, 18.176], [7.129, 2.951, 22.286], [1.576, 2.903, 18.354], [7.11, 9.342, 18.538], [8.882, 5.545, 23.363], [3.74, 4.965, 16.598], [7.102, 7.975, 20.096], [5.387, 0.283, 23.377], [1.888, 1.54, 21.797], [2.099, 0.868, 15.882], [8.884, 9.322, 21.971], [1.888, 0.283, 23.374], [5.71, 0.327, 17.874], [1.828, 1.368, 19.683], [3.535, 9.271, 18.3], [4.236, 6.305, 12.428], [2.255, 5.251, 10.637], [4.379, 8.806, 14.895], [1.983, 6.096, 16.198], [8.982, 1.588, 16.22], [0.086, 2.688, 20.229], [5.969, 6.024, 13.058], [9.188, 2.737, 18.236], [5.148, 6.108, 16.034], [10.357, 3.794, 13.179], [1.728, 0.156, 17.97], [3.406, 2.085, 16.747], [6.259, 4.682, 11.954], [7.107, 0.176, 20.011], [0.078, 4.082, 18.781], [7.444, 1.071, 14.82], [1.32, 3.23, 14.175], [7.116, 5.466, 19.886], [3.426, 9.739, 16.269], [5.334, 8.215, 18.173], [2.551, 4.27, 12.707], [5.541, 1.785, 16.186], [5.791, 7.708, 15.107], [0.055, 1.446, 12.31]]}, "structure_after_r2SCAN": {"cell_angstrom": [10.5, 10.5, 29.0], "elements": "Si O Si Si Si O O Si O O Si O O O O O Si O Si O O O O Si O Si Si O O O O Si O O O Si Si Si O O O Si Si Si Si O Si O O O O O O Si O O Si O O O O O O O O O Si O O Si O O Hf Hf O O O O Hf O Hf O O O O O O O Hf O O O O Hf Hf O O O Hf Hf O O Hf Hf O O O Hf O O O O O O O Hf Hf O Hf O O O O O O O O Hf O Hf O Hf Hf O O Hf O Hf O Hf O Hf Hf O O Ti Ti Ho O Ti O Ti O O O O O Ti O Ti O O O O Ho O O", "tags": "00010100000110000111010101100011010000111011011010101100001101001110101121222121112211121121222212212221221122112221221111221112121121122122111111111111111111111111111", "positions_angstrom": [[4.517, 4.554, 6.186], [3.075, 4.313, 6.88], [4.161, 9.939, 6.204], [7.585, 8.882, 12.752], [8.043, 7.101, 6.269], [5.384, 1.675, 12.25], [4.951, 3.144, 5.53], [3.866, 0.668, 8.684], [1.1, 3.578, 8.546], [8.564, 9.489, 8.635], [5.426, 1.963, 6.547], [7.103, 0.529, 10.03], [3.733, 3.927, 10.491], [9.339, 2.092, 8.275], [1.422, 2.11, 6.439], [8.844, 5.83, 5.673], [1.598, 0.598, 7.02], [8.406, 9.217, 11.387], [5.781, 0.884, 13.574], [3.186, 8.953, 13.182], [9.036, 8.365, 6.331], [6.543, 10.037, 13.171], [6.899, 2.22, 7.112], [-0.516, 9.031, 14.876], [2.257, 0.732, 8.498], [5.3, 4.382, 10.435], [8.512, 10.224, 10.092], [7.51, 6.721, 7.767], [4.508, 1.939, 7.901], [8.569, 0.456, 6.378], [1.498, 10.233, 11.601], [0.653, 1.063, 11.231], [5.689, 4.797, 7.293], [1.262, 7.475, 12.112], [2.621, 10.382, 5.984], [6.006, 6.187, 8.066], [9.541, 4.578, 6.388], [8.461, 1.982, 6.893], [1.643, 2.323, 10.804], [5.656, 5.774, 9.61], [9.941, 0.549, 10.272], [9.264, 9.726, 7.168], [6.232, 1.668, 10.808], [1.67, 8.991, 12.623], [1.624, 3.633, 6.994], [4.407, 0.63, 14.47], [9.107, 2.881, 11.888], [5.227, 0.574, 5.732], [4.57, 0.797, 10.124], [0.638, 4.596, 6.129], [7.944, 8.777, 18.029], [5.017, 7.252, 7.345], [1.826, 2.381, 14.264], [2.171, 3.864, 10.83], [9.304, 4.631, 8.022], [4.519, 5.859, 5.195], [5.155, 7.275, 5.718], [0.322, 10.137, 7.212], [8.651, 8.825, 13.993], [7.7, 2.167, 11.711], [6.736, 7.377, 5.334], [0.987, 8.714, 18.058], [4.384, 8.617, 5.297], [4.37, 9.854, 7.843], [0.728, 9.39, 13.893], [9.707, 3.553, 10.489], [2.086, 6.119, 11.73], [8.979, 3.137, 5.872], [4.959, 6.004, 14.442], [10.008, 3.449, 8.907], [6.088, 3.07, 9.962], [6.7, 7.534, 12.606], [2.746, 3.624, 22.142], [1.054, 7.277, 19.502], [7.989, 2.213, 21.657], [2.748, 2.251, 23.616], [0.999, 4.742, 21.84], [2.818, 0.873, 19.576], [-0.753, 3.627, 22.137], [0.768, 5.22, 14.818], [4.517, 2.133, 19.488], [2.656, 3.337, 19.959], [4.494, 2.213, 21.656], [2.744, 7.511, 23.587], [-0.368, 2.723, 15.483], [-0.758, 8.587, 19.888], [6.326, 3.38, 19.894], [1.001, 9.998, 21.828], [4.567, 7.29, 19.446], [5.172, 6.381, 17.545], [6.246, 5.072, 23.66], [0.705, 5.936, 17.79], [2.743, 5.069, 23.662], [-0.75, 8.881, 22.108], [4.494, 6.22, 23.226], [7.995, 4.738, 21.845], [9.964, 10.27, 15.974], [2.752, 10.307, 23.646], [7.999, 0.957, 23.234], [-0.798, 9.92, 18.163], [4.494, 4.739, 21.85], [-0.752, 5.072, 23.655], [6.249, 8.878, 22.112], [2.5, 4.419, 18.044], [-0.754, 7.511, 23.58], [4.492, 7.466, 21.634], [-0.185, 7.673, 15.686], [7.99, 7.303, 19.503], [4.504, 9.996, 21.831], [0.999, 7.471, 21.63], [-0.826, 0.806, 19.697], [4.474, 3.729, 18.2], [6.244, 2.253, 23.618], [-0.749, 10.309, 23.646], [-0.752, 2.252, 23.607], [8.003, 2.016, 19.56], [2.75, 8.879, 22.11], [6.244, 7.512, 23.589], [6.393, 4.703, 18.177], [2.691, 8.59, 19.967], [-0.674, 6.034, 19.925], [2.614, 7.709, 15.58], [7.99, 7.468, 21.631], [6.253, 10.308, 23.651], [6.339, 3.741, 16.402], [2.84, 6.129, 19.292], [7.902, 0.825, 17.748], [0.998, 6.22, 23.219], [8.195, 5.865, 18.054], [6.244, 3.625, 22.143], [0.641, 3.52, 18.203], [6.252, 10.017, 18.348], [7.996, 6.219, 23.221], [2.941, 5.432, 16.388], [6.277, 8.652, 19.949], [4.501, 0.957, 23.235], [1.002, 2.215, 21.655], [1.203, 1.48, 15.901], [7.999, 9.996, 21.829], [1.002, 0.957, 23.232], [4.883, 1.034, 17.701], [0.955, 2.03, 19.563], [2.65, 9.923, 18.218], [3.646, 6.491, 11.922], [1.695, 5.404, 10.306], [3.603, 9.434, 14.884], [1.21, 6.512, 15.97], [8.06, 2.393, 16.065], [-0.815, 3.373, 20.087], [5.31, 6.333, 12.678], [8.274, 3.438, 18.09], [4.302, 6.768, 15.917], [9.351, 3.957, 13.091], [0.874, 0.774, 17.925], [2.57, 2.631, 16.854], [5.781, 4.78, 11.967], [6.261, 0.841, 19.834], [-0.805, 4.751, 18.641], [6.565, 1.719, 14.729], [0.503, 3.65, 13.94], [6.244, 6.137, 19.775], [2.575, 10.358, 16.177], [4.461, 8.936, 18.178], [1.815, 4.537, 12.43], [4.615, 2.429, 16.002], [4.975, 8.538, 15.564], [-0.191, 1.804, 12.441]]}, "notes_on_the_results": {"known_limit": "Where our DFT code holds a lanthanide's 4f shell in the core, it uses pslibrary's PAW files with an added f projector. That projector was set by agreement with VASP, so a repeat in VASP isn't wholly independent. "}, "run_times": ["melt and quench of 2 cells with the learned potential PET-MAD, 64 runs (167 atoms): 1,998 to 6,622 s each on 4 vCPUs (AMD EPYC, Intel Xeon).", "r²SCAN relaxation in our DFT code, 128 runs (167 atoms): 124 to 1,223 s each on 16 vCPUs (AMD EPYC, Intel Xeon).", "HSE06 single point in our DFT code, 4 runs (167 atoms): 518 to 1,206 s each on 16 vCPUs (AMD EPYC, Intel Xeon)."]}